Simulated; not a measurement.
{"formula": "V4Mn5Ru", "space_group": "P4/mmm", "property": "electric field gradients and quadrupole couplings", "method": {"name": "r²SCAN", "program": "dft", "known_error": "In our tests on 74 crystals, none a known magnet or with a U, 83 quadrupole couplings lay typically 10% from the measured ones, but small ones can be far off, and in four salts with nearly degenerate d orbitals Fe's Mössbauer splittings were mostly 1.6 to 3 times too large."}, "notes": ["The gradients are for atoms at rest. Vzz is the tensor's principal value of largest size. A coupling is the size of eQVzz/h, for the isotope's tabulated quadrupole moment Q (Stone, IAEA, INDC(NDS)-0833, 2021). A site's number counts its element's sites in the structure's order.", "The gradients are those of the magnetic state, whose order, uneven filling of the orbitals or slight distortion can give a site a gradient or an asymmetry that the structure's symmetry forbids. Where it makes a site's atoms differ, the largest is given. An NQR line leaves out the hyperfine field of that order, which would split it.", "The remaining notes are on the crystal's structure and ground state.", "r²SCAN can give a metal moments that are too large, or that the real one lacks, and can choose the wrong order.", "r²SCAN's large moments on V or Mn made several metals' volumes over 5% too large in our tests."], "caution": "Some of these results are doubtful; see the notes after them.", "structure": {"cell": {"a": 2.992, "c": 14.934}, "sites": [["V", "2g", 0, 0, 0.0995], ["V", "2g", 0, 0, 0.2988], ["Mn", "1c", 0.5, 0.5, 0], ["Mn", "2h", 0.5, 0.5, 0.1996], ["Mn", "2h", 0.5, 0.5, 0.3988], ["Ru", "1b", 0, 0, 0.5]], "relaxed_in": "r²SCAN", "starting_structure": "a calculated one from the Alexandria database"}, "values": {"sites": {"V1": {"Vzz_1e21_V_per_m2": 0.03}, "V2": {"Vzz_1e21_V_per_m2": -0.2, "asymmetry": 0.0, "Vzz_axis": "along c", "isotope": "51V", "quadrupole_coupling_size_MHz": 0.25, "highest_NQR_line_MHz": 0.054}, "Mn1": {"Vzz_1e21_V_per_m2": -0.13, "asymmetry": 0.0, "isotope": "55Mn", "quadrupole_coupling_size_MHz": 1.04, "highest_NQR_line_MHz": 0.312}, "Mn2": {"Vzz_1e21_V_per_m2": -0.04, "asymmetry": 0.0, "isotope": "55Mn", "quadrupole_coupling_size_MHz": 0.328, "highest_NQR_line_MHz": 0.098}, "Mn3": {"Vzz_1e21_V_per_m2": 0.21, "asymmetry": 0.0, "isotope": "55Mn", "quadrupole_coupling_size_MHz": 1.68, "highest_NQR_line_MHz": 0.505}, "Ru": {"Vzz_1e21_V_per_m2": -6.45, "asymmetry": 0.0, "isotope": "101Ru", "quadrupole_coupling_size_MHz": 71.8, "highest_NQR_line_MHz": 21.5}}}, "ground_state": {"method": "r²SCAN", "program": "dft", "energy_above_hull_meV_per_atom": 38, "magnetic_order": "ferrimagnetic"}, "notes_on_the_results": {"notes": ["At V1, a coarser mesh of k-points changes the gradient by 53%.", "By Löwdin's projections, V1's d orbitals hold 3.93 electrons, and dxy + dx²−y² − (dxz + dyz)/2 − dz² is +0.01, with z along the axis of Vzz; V2's d orbitals hold 3.94 electrons, and dxy + dx²−y² − (dxz + dyz)/2 − dz² is −0.02, with z along the axis of Vzz. These counts move charge from anions to cations, so they compare only between sites with like neighbours, and to about 0.03 electron. A positive imbalance makes Vzz more positive, but uneven p orbitals, which aren't counted, often outweigh it.", "At Mn1, Mn2, Mn3 and Ru, a coarser mesh of k-points may change the gradient by up to a quarter, or by 0.04 × 10²¹ V/m² where it is small.", "At V1 the asymmetry comes out as 0.00, with Vzz along c, and 51V's coupling and highest NQR line as 0.036 and 0.008 MHz. Only Vzz is given as a value, and it shows only that the gradient is near zero, since in a metal so small a one may be mostly the k-mesh's noise."]}, "run_times": {"this_property": ["r²SCAN single point with electric field gradients, 2 runs (10 atoms, spin-polarised): 57 s (1,350 k-points) and 81 s (2,888 k-points) on 16 vCPUs (AMD EPYC).", "r²SCAN single point (10 atoms, 676 k-points, spin-polarised): 1.8 min on 4 vCPUs (AMD EPYC).", "Together these used 44 vCPU-minutes."]}}